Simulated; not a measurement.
{"formula": "GaAs", "crystal": "GaAs", "space_group": "F-43m", "property": "how much a point defect lowers the lattice thermal conductivity", "of": {"defect": "Al between the atoms", "charge": 1, "unpaired_electrons": 0, "masses_amu": {"Al": 27.0}, "1e20_per_cm3_as_percent_of_the_atoms": 0.23}, "series": ["Defects between the atoms in GaAs, at a charge of +1, as scatterers of heat", "Al between the atoms in GaAs, at each charge, as a scatterer of heat", "Al between the atoms in different crystals, at a charge of +1, as a scatterer of heat"], "method": {"programs": "VASP 6.6.1 for the forces, phono3py 4.13 for three-phonon scattering and the Boltzmann equation, FourPhonon 1.3 for four-phonon scattering, and our own scripts for the sum over the three lowest branches, isotope scattering (by Tamura's formula), relaxations, force constants and T-matrix", "steps": ["The defect's spin and starting structure were taken from a separate search of ours in VASP, among several structures. By that search's energies in r²SCAN, set against HSE06's band edges, this is its stable charge for Fermi levels from 0.12 to 1.35 eV above the valence-band top, in a gap of 1.36 eV.", "It was relaxed in r²SCAN in supercells of 64 and 216 sites, and from r²SCAN's structure in HSE06 and in PBEsol in 64, each at that method's own lattice constants, in a uniform background charge. Since one k-point can distort a defect in the small supercell, r²SCAN relaxed it there with 4 symmetric ones, and the force that one alone then leaves was taken out of the other two methods' relaxations. Its distances and stretching constants are given for the large supercell in r²SCAN, and for the small one in the other two.", "In each of those, force constants were calculated for the guest and its first neighbours, and for any far-moved or spin-bearing atoms and their neighbours, by moves of ±0.02 Å, with symmetry used for equivalent atoms. In r²SCAN's small supercell that was done for the nearest 21 atoms, out to about the second neighbours, and every method takes the outer ones' part from there. HSE06 and PBEsol take the change from the small supercell to the large one from r²SCAN. Further out, to about 11 Å, the change in the force constants comes from the defect's strain and the pure crystal's third-order constants.", "Each phonon's rate of scattering is the T-matrix's, which holds to all orders for one defect in an endless crystal (after Mingo and others, 2010). It's averaged over the defect's orientations, multiplied by the concentration, and added to the phonon's other rates. A rate that is given for a frequency is a weighted mean over the phonons within about 12% of it, each scaled to it as the fourth power (or within about 20% and as the square, for the pure crystal's). So near a sharp resonance it can be far from the rate at that very frequency. Mass and bonds interfere, so their separate parts don't add up to the whole. A resonance here is a frequency at which one scattering channel's phase shift rises through an odd multiple of π/2, where that channel scatters as strongly as it can. It may be sharp or very broad, and is counted only if the shift goes on by at least 0.1π before it falls back. The shifts are found with the crystal's spectrum smoothed over about 0.2% of its highest frequency, so a resonance that needs a sharper feature of that spectrum, such as a flat band's edge, isn't counted. In 200 tests on coarser grids of frequencies and wavevectors, 96% gave the same result within 3%. In the others the lowest resonance moved by up to 60%, or was found on only one grid.", "The pure crystal was relaxed in each method, at 0 K and with no thermal expansion. HSE06's was relaxed in r²SCAN with the hybrid's change in the forces and stress added, as found in a supercell of 64 atoms.", "Its harmonic force constants come from moving each atom by ±0.02 Å, in r²SCAN in a supercell of 216 atoms. HSE06's and PBEsol's are those, plus the method's own difference from r²SCAN in 64 atoms. Each supercell has one k-point, away from Γ, and a cutoff of 420 eV. The host's Ga has its d shell in the PAW core. The dipoles' long-range part has VASP's Born charges in PBEsol, and the electronic permittivity in r²SCAN from our DFT code. It's multiplied by 1.01 in HSE06 and 0.88 in PBEsol, as fitted to their distant force constants.", "Its third- and fourth-order constants were fitted to the forces in small, randomly shaken supercells, in r²SCAN and in PBEsol. HSE06 has no fit of its own. It takes r²SCAN's, with the third order multiplied by 1.03, the ratio of the two methods' cubic forces in one shaken supercell.", "The conductivity is the lattice's alone, with three-phonon, four-phonon and natural isotope scattering, and is a mean over directions unless one is named. Relaxation times were summed over a mesh of 29,791 wavevectors, except in the three lowest branches, which our own script summed over 6,000 distinct ones that crowd towards Γ. There the three- and four-phonon rates are interpolated, with the three-phonon ones near Γ calculated on meshes two and four times as fine. For longer waves than were calculated, both are taken to fall as the square of the frequency. What the full solution of the Boltzmann equation adds to the relaxation times' result was taken from a mesh of 9,261 wavevectors, and the tunnelling between branches was added."], "known_error": "This method missed our pass mark against measurements at 300 K. For 11 impurities that give few free carriers, r²SCAN's added thermal resistivity is typically off by a factor of 1.6, either way, where the mark was 1.5. The worst three are off by 2.5 to 3, and the conductivity itself typically by 22%. Of 21 pairs of their samples that differ clearly, 15 are in the right order. A twelfth impurity gave no result. No interstitial is in that check. It's much worse for dopants that give free carriers. For five in Si, 3C-SiC and GaN, the measured added resistivity is typically four times r²SCAN's, and can be far more, probably because the carriers' own scattering is left out. So these values aren't those of a crystal with that many free carriers. The change in the force constants is cut off beyond the nearest atoms, in every method alike. Against r²SCAN's own forces for a frozen sound wave, on ten dopants, that put the bonds' part of the scattering off by about 10% in the middle of the acoustic band, and by a typical factor of 1.5 (2.7 at worst) at the lowest frequencies tested, either way. Against published calculations of 12 defects, r²SCAN's added resistivity is within 40% for nine. For three shallow dopants it's about two to four times smaller than theirs, which we haven't explained."}, "results": {"r²SCAN": {"mean_conductivity_at_300_K_without_free_carriers_W_per_m_K": {"pure": 43.2, "1e17 per cm³": 43.1, "1e18 per cm³": 42.4, "1e19 per cm³": 37.7, "1e20 per cm³": 23.2, "1e21 per cm³": 10.6}, "defects_per_cm3_that_lower_it_by": {"a tenth": 7.3e+18, "half": 1.3e+20}, "with_1e20_defects_per_cm3": {"fall_at_300_K_percent": 46, "added_thermal_resistivity_at_300_K_m_K_per_kW": 20, "conductivity_at_300_K_with_part_of_the_scattering_W_per_m_K": {"the change of the bonds alone, as if the guest had no mass": 22.9}, "other_conductivities_W_per_m_K": {"at 200 K": {"pure": 70.5, "with_defects": 32.3}, "at 400 K": {"pure": 30.7, "with_defects": 18.4}, "at 600 K": {"pure": 19.0, "with_defects": 13.1}, "with boundaries that limit free paths to 20 nm, at 300 K": {"pure": 7.19, "with_defects": 5.14}, "with boundaries that limit free paths to 100 nm, at 300 K": {"pure": 16.6, "with_defects": 9.24}, "with boundaries that limit free paths to 1000 nm, at 300 K": {"pure": 31.2, "with_defects": 15.2}}, "below_which_half_of_the_heat_is_carried_by_relaxation_times_at_300_K": {"frequency_THz": {"pure": 1.8}, "free_path_nm": {"pure": 190}}, "mean_scattering_rates_of_phonons_at_300_K_per_ns": {"0.5 THz": {"by_the_defects": 0.045, "by_their_bonds_alone": 0.043, "in_the_pure_crystal": 2.2}, "1 THz": {"by_the_defects": 1.1, "by_their_bonds_alone": 1.0, "in_the_pure_crystal": 4.8}, "1.5 THz": {"by_the_defects": 31, "by_their_bonds_alone": 29, "in_the_pure_crystal": 9.0}, "2 THz": {"by_the_defects": 86, "by_their_bonds_alone": 81, "in_the_pure_crystal": 30}, "3 THz": {"by_the_defects": 67, "by_their_bonds_alone": 78, "in_the_pure_crystal": 49}, "4 THz": {"by_the_defects": 84, "by_their_bonds_alone": 95, "in_the_pure_crystal": 85}}}, "lowest_resonance": {"frequency_THz": 1.7}, "the_guest's_neighbours": [{"to": "1 As", "distance_Å": 2.43, "stretching_constant_eV_per_Å2": 6.6}, {"to": "3 As", "distance_Å": 2.52, "stretching_constant_eV_per_Å2": 4.6}, {"to": "1 Ga", "distance_Å": 2.62, "stretching_constant_eV_per_Å2": 3.8}], "principal_stiffnesses_against_moving_that_atom_alone_eV_per_Å2": {"Al": [7.6, 7.6, 12.2]}}, "HSE06": {"mean_conductivity_at_300_K_without_free_carriers_W_per_m_K": {"pure": 46.9, "1e17 per cm³": 46.8, "1e18 per cm³": 46.2, "1e19 per cm³": 41.2, "1e20 per cm³": 25.7, "1e21 per cm³": 11.8}, "defects_per_cm3_that_lower_it_by": {"a tenth": 7.7e+18, "half": 1.4e+20}, "with_1e20_defects_per_cm3": {"fall_at_300_K_percent": 45, "added_thermal_resistivity_at_300_K_m_K_per_kW": 18, "conductivity_at_300_K_with_part_of_the_scattering_W_per_m_K": {"the change of the bonds alone, as if the guest had no mass": 25.4}, "other_conductivities_W_per_m_K": {"at 200 K": {"pure": 76.5, "with_defects": 36.0}, "at 400 K": {"pure": 33.4, "with_defects": 20.4}, "at 600 K": {"pure": 20.8, "with_defects": 14.4}, "with boundaries that limit free paths to 20 nm, at 300 K": {"pure": 7.42, "with_defects": 5.33}, "with boundaries that limit free paths to 100 nm, at 300 K": {"pure": 17.3, "with_defects": 9.76}, "with boundaries that limit free paths to 1000 nm, at 300 K": {"pure": 33.3, "with_defects": 16.5}}, "below_which_half_of_the_heat_is_carried_by_relaxation_times_at_300_K": {"frequency_THz": {"pure": 1.8}, "free_path_nm": {"pure": 220}}, "mean_scattering_rates_of_phonons_at_300_K_per_ns": {"0.5 THz": {"by_the_defects": 0.036, "by_their_bonds_alone": 0.034, "in_the_pure_crystal": 1.9}, "1 THz": {"by_the_defects": 0.84, "by_their_bonds_alone": 0.78, "in_the_pure_crystal": 4.4}, "1.5 THz": {"by_the_defects": 17, "by_their_bonds_alone": 16, "in_the_pure_crystal": 7.9}, "2 THz": {"by_the_defects": 88, "by_their_bonds_alone": 82, "in_the_pure_crystal": 27}, "3 THz": {"by_the_defects": 67, "by_their_bonds_alone": 78, "in_the_pure_crystal": 50}, "4 THz": {"by_the_defects": 100, "by_their_bonds_alone": 110, "in_the_pure_crystal": 70}}}, "lowest_resonance": {"frequency_THz": 3.8}, "the_guest's_neighbours": [{"to": "1 As", "distance_Å": 2.42, "stretching_constant_eV_per_Å2": 7.2}, {"to": "3 As", "distance_Å": 2.52, "stretching_constant_eV_per_Å2": 4.8}, {"to": "1 Ga", "distance_Å": 2.62, "stretching_constant_eV_per_Å2": 3.9}], "principal_stiffnesses_against_moving_that_atom_alone_eV_per_Å2": {"Al": [7.6, 7.6, 12.6]}}, "PBEsol": {"mean_conductivity_at_300_K_without_free_carriers_W_per_m_K": {"pure": 36.9, "1e17 per cm³": 36.9, "1e18 per cm³": 36.5, "1e19 per cm³": 33.2, "1e20 per cm³": 22.1, "1e21 per cm³": 10.6}, "defects_per_cm3_that_lower_it_by": {"a tenth": 9.7e+18, "half": 1.9e+20}, "with_1e20_defects_per_cm3": {"fall_at_300_K_percent": 40, "added_thermal_resistivity_at_300_K_m_K_per_kW": 18, "conductivity_at_300_K_with_part_of_the_scattering_W_per_m_K": {"the change of the bonds alone, as if the guest had no mass": 21.9}, "other_conductivities_W_per_m_K": {"at 200 K": {"pure": 61.0, "with_defects": 31.4}, "at 400 K": {"pure": 26.2, "with_defects": 17.2}, "at 600 K": {"pure": 16.1, "with_defects": 11.9}, "with boundaries that limit free paths to 20 nm, at 300 K": {"pure": 6.14, "with_defects": 4.6}, "with boundaries that limit free paths to 100 nm, at 300 K": {"pure": 13.6, "with_defects": 8.29}, "with boundaries that limit free paths to 1000 nm, at 300 K": {"pure": 25.8, "with_defects": 14.1}}, "below_which_half_of_the_heat_is_carried_by_relaxation_times_at_300_K": {"frequency_THz": {"pure": 1.6}, "free_path_nm": {"pure": 250}}, "mean_scattering_rates_of_phonons_at_300_K_per_ns": {"0.5 THz": {"by_the_defects": 0.051, "by_their_bonds_alone": 0.048, "in_the_pure_crystal": 1.9}, "1 THz": {"by_the_defects": 1.3, "by_their_bonds_alone": 1.2, "in_the_pure_crystal": 5.0}, "1.5 THz": {"by_the_defects": 44, "by_their_bonds_alone": 42, "in_the_pure_crystal": 11}, "2 THz": {"by_the_defects": 67, "by_their_bonds_alone": 65, "in_the_pure_crystal": 44}, "3 THz": {"by_the_defects": 54, "by_their_bonds_alone": 68, "in_the_pure_crystal": 70}, "4 THz": {"by_the_defects": 55, "by_their_bonds_alone": 66, "in_the_pure_crystal": 130}}}, "lowest_resonance": {"frequency_THz": 3.6}, "the_guest's_neighbours": [{"to": "1 As", "distance_Å": 2.42, "stretching_constant_eV_per_Å2": 6.9}, {"to": "3 As", "distance_Å": 2.52, "stretching_constant_eV_per_Å2": 4.6}, {"to": "1 Ga", "distance_Å": 2.63, "stretching_constant_eV_per_Å2": 3.7}], "principal_stiffnesses_against_moving_that_atom_alone_eV_per_Å2": {"Al": [7.1, 7.1, 12.0]}}}, "agreement": "At 300 K, 1e20 of these defects per cm³ lower the mean conductivity by 46% in r²SCAN, 45% in HSE06 and 40% in PBEsol. So the methods agree closely on the added resistivity, whose largest value is 1.13 times the smallest. The lowest resonance is at 1.7 THz in r²SCAN, 3.8 THz in HSE06 and 3.6 THz in PBEsol.", "structure": {"host": {"cell_in_Å": {"r²SCAN": {"a": 5.672}, "HSE06": {"a": 5.667}, "PBEsol": {"a": 5.683}}, "sites_in_r²SCAN": [["Ga", "4a", 0.0, 0.0, 0.0], ["As", "4c", 0.25, 0.25, 0.25]], "starting_structure": "a measured one from the Crystallography Open Database"}, "the_guest's_place_in_r²SCAN_as_fractions_of_the_cell": [0.509, 0.009, 0.508], "nearby_atoms_in_r²SCAN_in_Å_from_the_guest_with_x_along_a_and_y_in_the_plane_of_a_and_b": [["Al", 0.0, 0.0, 0.0], ["As", 1.4, 1.4, 1.41], ["As", -1.47, -1.47, 1.43], ["As", -1.47, 1.43, -1.47], ["As", 1.43, -1.47, -1.47], ["Ga", -1.51, -1.51, -1.51], ["Ga", -0.05, 2.8, 2.81], ["Ga", 2.8, -0.05, 2.81], ["Ga", 2.8, 2.8, -0.05], ["Ga", -2.9, -0.03, 2.83], ["Ga", -2.9, 2.83, -0.03], ["Ga", -0.03, -2.9, 2.83], ["Ga", -0.03, 2.82, -2.9], ["Ga", 2.83, -2.9, -0.03], ["Ga", 2.82, -0.03, -2.9], ["Ga", -2.99, -2.99, 0.1], ["Ga", -2.99, 0.09, -2.99], ["Ga", 0.09, -2.99, -2.99]]}, "notes": {"on all the methods": ["These values are for this defect alone, spread at random, with no clusters or precipitates. The higher concentrations may be far more than the crystal can dissolve.", "A charged defect comes with free carriers or with other defects that balance its charge, and their own scattering is left out, as is any heat that carriers conduct. For a shallow dopant, the free carriers can scatter more than the dopant does.", "The charge's pull on the ions is included only within the supercell. In 16 tests in r²SCAN, carrying it on to 11 Å by Coulomb's law typically raised the added resistivity by about 10% (from −4 to +21%), so it's probably a little low here, unless other charges screen that pull. The rates at the lowest frequencies typically rose by half, and at most nearly threefold, while some others fell. In 56 more tests it moved the lowest resonance by over 10% in about a tenth, and at most by a factor of two.", "Spin–orbit coupling is left out.", "In r²SCAN, the added resistivity at 1e20 per cm³ changes by 1.1% without the finest mesh of wavevectors, by relaxation times, and by 1.2% if the second neighbours' own force constants come from the strain alone.", "The pure crystal's own force constants and scattering rates were calculated once beforehand, in 113 core-hours, which the runs below leave out.", "VASP prints its BRMIX warning once in a charged cell's first, rough run, since that starts from neutral atoms' density. That one is harmless."]}, "run_times": ["r²SCAN relaxation in VASP, 2 runs (65 to 217 atoms): 344 to 1,228 s each on 32 vCPUs (AMD EPYC, Intel Xeon).", "r²SCAN relaxation in VASP (65 atoms): 83 s on 16 vCPUs (AMD EPYC).", "r²SCAN force constants in VASP (65 atoms): 2,177 s on 16 vCPUs (AMD EPYC).", "the change in the force constants, and the supercell's stability, 4 runs: 1 to 2 s each on 4 vCPUs (AMD EPYC, Intel Xeon).", "r²SCAN force constants in VASP, 6 runs (217 atoms): 1,131 to 2,065 s each on 32 vCPUs (AMD EPYC, Intel Xeon).", "the T-matrix, and the Boltzmann equation in phono3py, 3 runs: 385 to 449 s each on 16 vCPUs (AMD EPYC).", "the scattering's phase shifts, for any resonances, 3 runs: 76 to 100 s each on 16 vCPUs (AMD EPYC).", "HSE06 relaxation in VASP (65 atoms): 323 s on 16 vCPUs (Intel Xeon).", "HSE06 force constants in VASP, 2 runs (65 atoms): 1,317 to 2,980 s each on 16 vCPUs (Intel Xeon).", "PBEsol relaxation in VASP (65 atoms): 83 s on 16 vCPUs (AMD EPYC).", "PBEsol force constants in VASP (65 atoms): 555 s on 16 vCPUs (Intel Xeon)."]}